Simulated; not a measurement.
{"formula": "Ag2NiVS4", "space_group": "P-42m", "property": "infrared spectrum", "method": {"name": "r²SCAN+U (U = 2.4 eV on Ni and 1 eV on V), from the harmonic vibrations at Γ and the Born charges, with those charges from Berry phases, and with the electronic permittivity in HSE06", "program": "dft", "known_error": "In our tests of r²SCAN on 200 measured infrared and Raman lines of 41 crystals, half of the frequencies were within 1.6% and nine in ten within 7%, soft ones worst, but no intensity was compared with a measurement; none of those tests was on a magnet or was in r²SCAN+U."}, "notes": ["By symmetry, the optical modes are 2A1 + B1, seen in Raman spectra alone; 4B2 + 6E, seen in both Raman and infrared spectra; and 2A2, seen in neither.", "Only a few kinds of bond are examined in naming a mode's motion, so it may also stretch others.", "The lines are at their harmonic, transverse frequencies. Stability away from Γ wasn't calculated. Intensities are areas, averaged over directions and for a mole of the formula as it's written. A relative one has the largest as 100, and is null where symmetry forbids the line. Brackets give the direction of the field that is absorbed. Only the main shares of the kinetic energy are given.", "The remaining notes are on the crystal's structure and ground state.", "r²SCAN's large moments can open a gap in a chalcogenide or pnictide of Fe, Co or Ni that is really a metal, as FeSe is, though a real gap may also be over twice as wide.", "r²SCAN can choose the wrong magnetic order, or give one to a crystal that really has none."], "caution": "The crystal's structure or ground state is in some doubt; see the notes after the results.", "values": {"infrared_active_lines": 10, "strongest_line_cm-1": 415, "its_intensity_km_per_mol": 324, "total_intensity_km_per_mol": 526, "highest_polar_longitudinal_frequency_cm-1": 428, "lines": [{"frequency_cm-1": 38, "symmetry": "A2", "relative_intensity": null, "raman_active": false, "kinetic_energy": "Ag 91%"}, {"frequency_cm-1": 58, "symmetry": "E (⊥ c)", "relative_intensity": 0, "raman_active": true, "kinetic_energy": "Ag 66%, Ni 20%"}, {"frequency_cm-1": 111, "symmetry": "B2 (∥ c)", "relative_intensity": 2, "raman_active": true, "kinetic_energy": "Ag 51%, S 17%, Ni 17%"}, {"frequency_cm-1": 122, "symmetry": "E (⊥ c)", "relative_intensity": 3, "raman_active": true, "kinetic_energy": "Ag 67%, Ni 18%"}, {"frequency_cm-1": 163, "symmetry": "E (⊥ c)", "relative_intensity": 3, "raman_active": true, "kinetic_energy": "S 37%, V 31%, Ni 22%"}, {"frequency_cm-1": 214, "symmetry": "B2 (∥ c)", "relative_intensity": 2, "raman_active": true, "kinetic_energy": "Ni 48%, S 38%"}, {"frequency_cm-1": 223, "symmetry": "A2", "relative_intensity": null, "raman_active": false, "kinetic_energy": "S 91%"}, {"frequency_cm-1": 254, "symmetry": "E (⊥ c)", "relative_intensity": 0, "raman_active": true, "kinetic_energy": "S 83%"}, {"frequency_cm-1": 276, "symmetry": "B1", "relative_intensity": null, "raman_active": true, "kinetic_energy": "S 100%"}, {"frequency_cm-1": 300, "symmetry": "E (⊥ c)", "relative_intensity": 0, "raman_active": true, "kinetic_energy": "S 78%, Ni 19%", "motion": "stretches Ni–S"}, {"frequency_cm-1": 301, "symmetry": "A1", "relative_intensity": null, "raman_active": true, "kinetic_energy": "S 100%", "motion": "stretches Ni–S"}, {"frequency_cm-1": 316, "symmetry": "B2 (∥ c)", "relative_intensity": 6, "raman_active": true, "kinetic_energy": "S 75%, Ni 21%", "motion": "stretches Ni–S"}, {"frequency_cm-1": 363, "symmetry": "A1", "relative_intensity": null, "raman_active": true, "kinetic_energy": "S 100%", "motion": "stretches V–S"}, {"frequency_cm-1": 415, "symmetry": "E (⊥ c)", "relative_intensity": 100, "raman_active": true, "kinetic_energy": "S 49%, V 49%", "motion": "stretches V–S"}, {"frequency_cm-1": 422, "symmetry": "B2 (∥ c)", "relative_intensity": 46, "raman_active": true, "kinetic_energy": "V 56%, S 42%", "motion": "stretches V–S"}]}, "structure": {"cell": {"a": 5.912, "c": 5.423}, "sites": [["Ag", "2e", 0.5, 0, 0], ["Ni", "1b", 0.5, 0.5, 0.5], ["V", "1d", 0.5, 0.5, 0], ["S", "4n", 0.2902, 0.2902, 0.2521]], "relaxed_in": "r²SCAN", "starting_structure": "a calculated one from the Open Quantum Materials Database"}, "ground_state": {"method": "r²SCAN", "program": "dft", "energy_above_hull_meV_per_atom": 26, "magnetic_order": "antiferromagnetic"}, "notes_on_the_results": {"notes": ["In r²SCAN the gap is under 0.3 eV, so the crystal was relaxed again in r²SCAN+U, with a U of 2.4 eV on Ni and 1 eV on V. These results are for that crystal, and the structure that is given is the one from which it began. The new cell is 1.9% larger, and its gap on the k-mesh is 0.89 eV. In our tests HSE06's electronic permittivity was 5% below the measured one in MnO, and 7 to 25% below PBEsol+U's in four oxides.", "The Born charges, as means over directions and each element's atoms, are 0.42 for Ag, 0.01 for Ni, 1.57 for V and −0.61 for S. A line's dipole needn't follow from the mean Born charges, since their principal values run from −0.69 to 0.36 for Ni and from −1.71 to 0.05 for S.", "The remaining notes are on the crystal's structure and ground state.", "In its magnetic order, a distortion shifts atoms by up to 0.05 Å, which is averaged out in the structure that is given."]}, "run_times": {"this_property": ["r²SCAN+U single point, 3 runs (32 atoms, spin-polarised): from 20 s (3×3×3 k-mesh) to 34 s (64 k-points) on 16 vCPUs (AMD EPYC), summing to 82 s.", "r²SCAN+U search for the lowest filling of the orbitals (32 atoms, 4 k-points, spin-polarised, light settings): 4.2 min on 4 vCPUs (AMD EPYC).", "r²SCAN+U relaxation (32 atoms, 36 k-points, spin-polarised, 6 steps): 57 s on 16 vCPUs (AMD EPYC).", "r²SCAN+U single point with band energies, 2 runs (32 atoms, 64 k-points, spin-polarised): 48 s (bands at 13 k-points) and 1.7 min (bands at 42 k-points) on 16 vCPUs (AMD EPYC).", "r²SCAN+U finite-difference Γ-point phonons with their ground state (32 atoms, 36 k-points, spin-polarised): 23 min on 16 vCPUs (AMD EPYC).", "r²SCAN+U single point with Berry-phase polarisation, 20 runs (32 atoms, 100 k-points, spin-polarised): 50 s to 5.7 min each on 16 vCPUs (AMD EPYC), summing to 61 min.", "HSE06 single point (32 atoms, 18 k-points, spin-polarised): 52 min on 16 vCPUs (AMD EPYC).", "HSE06 DFPT permittivity and Born charges with their ground state (32 atoms, 18 k-points, further k-points of its own for the field's response, spin-polarised): 25 min on 32 vCPUs (AMD EPYC).", "Together these used 51 vCPU-hours."]}}